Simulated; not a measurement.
{"formula": "V4CrPt5", "space_group": "P4/mmm", "property": "magnetic moments under pressure", "method": {"name": "r²SCAN, from cells of slightly less and more volume with the shape and atoms relaxed, at 0 K", "program": "dft", "known_error": "In our tests of r²SCAN on three strongly magnetic metals, the net moment's fall with pressure was within 12% of the measured one in two of them, but three times too small in YFe₂, and in 29 crystals whose d ln m/d ln V was 1 or more, another meta-GGA found no magnetic order in half, and typically differed by a factor of two in the rest."}, "notes": ["The values leave out spin–orbit coupling.", "The remaining notes are on the crystal's structure and ground state.", "r²SCAN puts the magnetic metals Cr, Fe and Co too low in energy beside many of their compounds, so one that has been made can seem unstable, most of all where that element is among its competing phases.", "r²SCAN can give a metal moments that are too large, or that the real one lacks, and can choose the wrong order."], "structure": {"cell": {"a": 2.714, "c": 19.326}, "sites": [["V", "2g", 0, 0, 0.1998], ["V", "2g", 0, 0, 0.3999], ["Cr", "1a", 0, 0, 0], ["Pt", "1d", 0.5, 0.5, 0.5], ["Pt", "2h", 0.5, 0.5, 0.1022], ["Pt", "2h", 0.5, 0.5, 0.3003]], "relaxed_in": "r²SCAN", "starting_structure": "a calculated one from the Alexandria database"}, "values": {"log_moment_slope_with_log_volume": 2.95, "hydrostatic_bulk_modulus_GPa": 215}, "ground_state": {"method": "r²SCAN", "program": "dft", "energy_above_hull_meV_per_atom": 35, "magnetic_order": "antiferromagnetic"}, "notes_on_the_results": {"notes": ["With 2% less and more volume (steps of 0.02 in ln V), and the shape and atoms relaxed, in the same magnetic order, the pressure changes by +4.54 and −4.05 GPa, which is a bulk modulus of 215 GPa. Each 1% of volume changes a by 0.36% and c by 0.29%.", "The integral of the spin density's size, which is 0.82 μB per atom, changes by −5.81% when squeezed and by +5.99% when stretched, so d ln m/d ln V is 2.95."]}, "run_times": {"this_property": ["r²SCAN relaxation in a fixed cell, 5 runs (20 atoms, 324 k-points, spin-polarised): from 47 s (2 steps) to 95 s (3 steps) on 16 vCPUs (Intel Xeon), summing to 6.3 min."]}}